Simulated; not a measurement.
{"formula": "Cu2GeSe2S", "space_group": "Cmc2_1", "property": "band gap under pressure", "method": {"name": "r²SCAN, from cells of slightly less and more volume with the shape and atoms relaxed, at 0 K", "program": "dft", "known_error": "In our tests of r²SCAN on nine mostly stiff crystals without moments, the gap's dE/d ln V was on average 1.0 eV from the measured one and its dE/dP 7 meV per GPa, though a soft crystal's error per GPa can be many times that."}, "notes": ["The remaining notes are on the crystal's structure and ground state.", "r²SCAN puts Cu's and Ag's filled d levels too high, so such a compound's gap is typically 0.6 to 1.1 eV too narrow, and can close."], "structure": {"cell": {"a": 11.579, "b": 6.66, "c": 6.35}, "sites": [["Cu", "8b", 0.1546, 0.1738, 0], ["Ge", "4a", 0, 0.334, 0.4905], ["Se", "8b", 0.1682, 0.169, 0.3766], ["S", "4a", 0, 0.3364, 0.8669]], "relaxed_in": "r²SCAN", "starting_structure": "a calculated one from the Alexandria database"}, "values": {"gap_slope_with_pressure_meV_per_GPa": 43.9, "gap_slope_with_log_volume_eV": -3.12, "least_direct_gap_slope_with_log_volume_eV": -3.12, "hydrostatic_bulk_modulus_GPa": 71.0}, "ground_state": {"method": "r²SCAN", "program": "dft", "energy_above_hull_meV_per_atom": 34, "band_gap_eV": 0.3, "magnetic_order": "none"}, "notes_on_the_results": {"notes": ["With 1% less and more volume (steps of 0.01 in ln V), and the shape and atoms relaxed, the pressure changes by +0.73 and −0.69 GPa, which is a bulk modulus of 71.0 GPa. Each 1% of volume changes a by 0.34%, b by 0.34% and c by 0.33%.", "The r²SCAN gap changes by +32 meV when squeezed and by −30 meV when stretched, so dE/d ln V is −3.12 eV and dE/dP is 43.9 meV per GPa.", "The gap stays direct, so the least direct gap has nearly the same slope."]}, "run_times": {"this_property": ["r²SCAN relaxation in a fixed cell, 6 runs (12 atoms, 144 k-points): from 16 s (5 steps) to 40 s (4 steps) on 16 vCPUs, summing to 2.5 min.", "r²SCAN single point with band energies, 3 runs (12 atoms, 96 k-points, bands at 35 k-points): 29 to 81 s each on 4 vCPUs (Intel Xeon), summing to 3.2 min.", "Together these used 53 vCPU-minutes."]}}